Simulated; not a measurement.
{"formula": "CuAu2Sn4", "space_group": "C2/m", "property": "relaxed structure and formation energy", "method": {"name": "r²SCAN", "program": "dft", "known_error": "On alloys and other crystals with few anions or none in our tests, it missed measured formation enthalpies by 0.05 eV per atom and volumes by 1.5% on average. Its competing phases and elements may have used any of our builds. Put on one zero, their energies agreed within 0.13 meV per atom in nine of ten, but about one magnetic run in fifty ended in another state."}, "notes": ["A learned potential took the relaxation's first steps, and DFT finished it. No distortion of lower symmetry was looked for, except any that an order of spins or orbitals brings, so the crystal may be unstable against one.", "The values with spin–orbit coupling rest on a further run, with no atom moved. All the others leave it out.", "The hull is built from a list of measured and predicted phases of these elements, in the same method. Most of those were relaxed by a learned potential and then loosely by DFT, which in a few left the potential's cell as it was.", "In our tests the cohesive energies of 22 transition metals missed by 0.4 eV per atom on average, and a compound carries its elements' errors in proportion.", "The states at the Fermi level are averaged over about 0.1 eV.", "A label such as Sn1 counts that element's sites, in the structure's order.", "The formation energy is relative to fcc Cu, fcc Au and grey Sn.", "r²SCAN puts grey tin, the reference for Sn, about 0.1 eV per atom too far below white tin, the metal (against the real difference in Mehl et al., arXiv:2010.07168). So a metal's formation energy can be about 0.1 eV too high for each Sn atom, as our fit to measured intermetallics also finds, with a wide scatter. That changes its energy above the hull only where elemental Sn is a competing phase."], "structure": {"cell": {"a": 7.701, "b": 4.479, "c": 9.555, "beta": 105.47}, "sites": [["Cu", "2a", 0, 0, 0], ["Au", "4i", 0.0936, 0, 0.283], ["Sn", "4i", 0.203, 0, 0.6044], ["Sn", "4i", 0.3746, 0, 0.1217]], "relaxed_in": "r²SCAN", "before_relaxation": {"source": "a calculated one from the Alexandria database", "space_group": "C2/m", "cell": {"a": 7.854, "b": 4.534, "c": 9.694, "beta": 106.74}, "sites": [["Cu", "2a", 0, 0, 0], ["Au", "4i", 0.0942, 0, 0.2846], ["Sn", "4i", 0.2021, 0, 0.6068], ["Sn", "4i", 0.3747, 0, 0.1218]]}}, "values": {"formation_energy_eV_per_atom": -0.045, "energy_above_hull_meV_per_atom": 41, "cohesive_energy_eV_per_atom": 3.44, "band_gap_eV": 0.0, "states_at_fermi_level_per_eV_per_atom": 0.37, "unenhanced_sommerfeld_coefficient_mJ_per_K2_per_mol_of_atoms": 0.88, "density_g_per_cm3": 9.75, "volume_Å3_per_atom": 22.69, "magnetic_order": "none", "formation_energy_with_spin_orbit_eV_per_atom": -0.053, "band_gap_with_spin_orbit_eV": 0.0, "states_at_fermi_level_with_spin_orbit_per_eV_per_atom": 0.37, "dimensions_of_bonding": 3, "is_polar": false, "nearest_neighbours_Å": {"Cu–Au": 2.61, "Au–Sn": 2.77, "Cu–Sn": 2.81}, "neighbours": {"Cu": "2 Au at 2.61 Å and 6 Sn at 2.81 Å", "Au": "1 Cu at 2.61 Å and 7 Sn at 2.77 to 2.97 Å", "Sn1": "4 Au (1 at 2.77, 2 at 2.78 and 1 at 2.96 Å) and 6 Sn at 3.21 to 3.61 Å", "Sn2": "3 Cu at 2.81 Å, 3 Au at 2.97 Å and 6 Sn at 3.40 to 3.61 Å"}, "lowest_mixture_of_other_formulas": [{"formula": "CuAuSn2", "space_group": "P-3m1", "share_of_atoms": 0.571, "formation_energy_eV_per_atom": -0.079, "structure_is_from": "OQMD"}, {"formula": "Au2Sn3", "space_group": "Pnma", "share_of_atoms": 0.357, "formation_energy_eV_per_atom": -0.115, "structure_is_from": "our own calculations"}, {"formula": "Sn", "share_of_atoms": 0.071}], "energy_above_that_mixture_meV_per_atom": 41}, "notes_on_the_results": {"notes": ["The crystal's structure is within 0.1 Å of space group R-3m.", "Another structure of this formula, one from Alexandria in space group C2/m, lies 25 meV per atom below the crystal. That structure has a formation energy of −0.070 eV per atom and 22.5 Å³ per atom, and is listed with 7 atoms in its primitive cell. On its own mesh of k-points, that structure's gap is zero in r²SCAN.", "No lower state came from starting with parallel spins."]}, "run_times": {"relaxation_and_ground_state": ["The learned potential PET-MAD, first guess at the structure, which DFT may not use (7 atoms): 12 s on 4 vCPUs (AMD EPYC).", "r²SCAN single point, 4 runs (7 atoms): from 10 s (200 k-points, light settings) to 20 s (200 k-points, spin-polarised, light settings) on 4 vCPUs, summing to 59 s.", "r²SCAN relaxation, 2 runs (7 atoms): 15 s (288 k-points, 7 steps) and 21 s (576 k-points, 6 steps) on 16 vCPUs (AMD EPYC).", "r²SCAN single point with band energies (7 atoms, 300 k-points, bands at 396 k-points): 11 s on 16 vCPUs (AMD EPYC).", "r²SCAN single point with density of states (7 atoms, 144 k-points, 1,152-point k-mesh for the density of states): 10 s on 16 vCPUs (AMD EPYC).", "r²SCAN+SOC single point with density of states (7 atoms, 144 k-points, 1,152-point k-mesh for the density of states): 34 s on 16 vCPUs (AMD EPYC).", "Together these used 29 vCPU-minutes."]}}